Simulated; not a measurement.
{"formula": "Mg2Pt2ZnSi", "space_group": "Ibam", "property": "Bader charges", "method": {"name": "r²SCAN, with Bader's analysis of the density", "program": "our DFT code", "known_error": "In our tests on over 100 crystals, our DFT code's and VASP's mean charges of an element differed by 0.01 e in the median, and by about 0.3 e at most, in perchlorates, where our DFT code's match a calculation with all the electrons."}, "notes": ["A Bader charge is not an oxidation state: in a salt it's usually smaller, and in an alloy it also counts how the atoms share the space.", "Our own script averages the atoms' charges, and gives any maximum of the density on a bond between two like atoms of a non-metal or metalloid to those atoms.", "Electrons between the atoms, as in an electride, count as an atom's unless the density has a maximum there.", "The values leave out spin–orbit coupling."], "structure": {"cell": {"a": 5.358, "b": 14.249, "c": 5.238}, "sites": [["Mg", "8j", 0.1923, 0.1867, 0], ["Pt", "8j", 0.1996, 0.383, 0], ["Zn", "4a", 0, 0, 0.25], ["Si", "4b", 0.5, 0, 0.25]], "relaxed_in": "r²SCAN", "starting_structure": "a calculated one from the Alexandria database"}, "values": {"mean_charges_e": {"Mg": 1.58, "Pt": -2.47, "Zn": 0.4, "Si": 1.39}, "mean_basin_volumes_Å3": {"Mg": 6.5, "Pt": 32.3, "Zn": 13.0, "Si": 9.6}}, "ground_state": {"method": "r²SCAN", "program": "our DFT code", "energy_above_hull_meV_per_atom": 94, "magnetic_order": "none"}, "run_times": {"this_property": ["Our DFT code, r²SCAN single point with Bader charges (12 atoms, 480 k-points): 10 s on 16 vCPUs (AMD EPYC)."]}}